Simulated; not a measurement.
{"formula": "BaHoCo4O7", "space_group": "Cmc2_1", "property": "Bader charges", "method": {"name": "r²SCAN+U (U = 2.3 eV on Co), with Bader's analysis of the density", "program": "our DFT code", "known_error": "In our tests on ten compounds of lanthanides with 4f in the core, our DFT code's charge on the lanthanide was 0.03 to 0.08 e higher than VASP's, and no other element's differed by more."}, "notes": ["Sites are numbered by element in the order of the structure's list, and are given only where an element's atoms differ by 0.05 e or more.", "A Bader charge is not an oxidation state: in a salt it's usually smaller, and in an alloy it also counts how the atoms share the space.", "Our own script averages the atoms' charges, and gives any maximum of the density on a bond between two like atoms of a non-metal or metalloid to those atoms.", "The remaining notes are on the crystal's structure and ground state.", "Ho is calculated as trivalent, with its 4f electrons held in the core, so their moment and levels are left out. Its PAW file is pslibrary's, regenerated with an added f projector that was set by agreement with VASP.", "In our tests on oxides, the gap in r²SCAN with a U missed measured ones by 0.5 eV on average, and was about as often too wide as too narrow.", "r²SCAN+U can choose the wrong magnetic order, or give one to a crystal that really has none.", "With a U, an order of the d orbitals can distort a crystal far more than it really does."], "values": {"mean_charges_e": {"Ba": 1.6, "Ho": 2.21, "Co": 1.36, "O": -1.32}, "charges_of_unlike_sites_e": {"Co1": 1.28, "Co2": 1.57, "Co3": 1.29, "O1": -1.36, "O2": -1.3, "O3": -1.26, "O4": -1.31, "O5": -1.35}, "mean_basin_volumes_Å3": {"Ba": 24.7, "Ho": 13.0, "Co": 10.6, "O": 13.9}}, "structure": {"cell": {"a": 6.321, "b": 10.917, "c": 10.273}, "sites": [["Ba", "4a", 0, 0.1819, 0], ["Ho", "4a", 0, 0.1539, 0.3688], ["Co", "4a", 0, 0.3405, 0.6764], ["Co", "4a", 0, 0.4987, 0.4384], ["Co", "8b", 0.2454, 0.0977, 0.6914], ["O", "4a", 0, 0.0311, 0.7809], ["O", "4a", 0, 0.3348, 0.4848], ["O", "4a", 0, 0.4924, 0.2552], ["O", "8b", 0.2311, 0.4117, 0.0008], ["O", "8b", 0.2346, 0.2287, 0.2307]], "relaxed_in": "r²SCAN+U (U = 2.3 eV on Co)", "starting_structure": "a calculated one from the Materials Project"}, "ground_state": {"method": "r²SCAN+U", "program": "our DFT code", "energy_above_hull_meV_per_atom": 9, "magnetic_order_without_4f_moments": "antiferromagnetic"}, "notes_on_the_results": {"notes": ["The remaining notes are on the crystal's structure and ground state.", "The crystal's relaxation began in space group P6_3mc with 26 atoms in the primitive cell, and didn't keep that symmetry."]}, "run_times": {"this_property": ["Our DFT code, r²SCAN+U single point with Bader charges (52 atoms, 54 k-points, spin-polarised): 5.2 min on 16 vCPUs (AMD EPYC)."]}}